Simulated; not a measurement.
{"formula": "SrB6", "space_group": "Pm-3m", "property": "formation and cohesive energy", "units": {"formation energy": "eV per atom", "cohesive energy": "eV per atom"}, "notes": ["These energies are for 0 K, without zero-point motion, and without spin–orbit coupling unless their method names it.", "The starting structure is a measured one from the Crystallography Open Database, with 7 atoms in the primitive cell.", "A method without structure_from relaxed the crystal itself. Its time sums all of its runs on this crystal, with any search of magnetic orders. A method with structure_from starts from that ground state, whose runs its time leaves out, and so does one with relaxed_again_from, which then relaxes the crystal by its own method. Runs on elements and free atoms, which many crystals share, are mostly left out too. Machines differ, so like runs' times can differ severalfold. K-points are counted before symmetry."], "calculated": {"the local density approximation": [{"method": "LDA", "program": "our DFT code", "notes": ["Its PAW files were made for PBE, and in tests two programs' LDA formation energies typically differed by 0.01 eV per atom, and by 0.02 in oxides."], "values": {"formation energy": -0.463}, "vCPU_hours": 0.048, "longest_run": "Our DFT code, LDA single point with band energies (7 atoms, 500 k-points, bands at 347 k-points): 5 s on 4 vCPUs (AMD EPYC)"}], "GGAs": [{"method": "AM05", "program": "VASP 6.6.1", "values": {"formation energy": -0.428}}, {"method": "BLYP", "program": "our DFT code", "values": {"formation energy": -0.507}, "vCPU_hours": 0.037, "longest_run": "Our DFT code, BLYP single point (7 atoms, 128 k-points, spin-polarised): 3 s on 4 vCPUs (AMD EPYC)"}, {"method": "PBE", "program": "VASP 6.6.1", "values": {"formation energy": -0.453}}, {"method": "PBE", "program": "our DFT code", "values": {"formation energy": -0.453}, "vCPU_hours": 0.042, "longest_run": "Our DFT code, PBE single point with band energies (7 atoms, 500 k-points, bands at 340 k-points): 5 s on 4 vCPUs (AMD EPYC)"}, {"method": "PBEsol", "program": "our DFT code", "values": {"formation energy": -0.447}, "vCPU_hours": 0.047, "longest_run": "Our DFT code, PBEsol single point with band energies (7 atoms, 500 k-points, bands at 341 k-points): 5 s on 4 vCPUs (AMD EPYC)"}, {"method": "PBEsol", "program": "VASP 6.6.1", "values": {"formation energy": -0.448}}, {"method": "revPBE", "program": "our DFT code", "values": {"formation energy": -0.447}, "vCPU_hours": 0.042, "longest_run": "Our DFT code, revPBE single point with band energies (7 atoms, 500 k-points, bands at 339 k-points): 5 s on 4 vCPUs (AMD EPYC)", "notes_on_the_results": {"notes": ["Its formation energy is from fcc Sr (space group Fm-3m, ferromagnetic in revPBE, unlike the real metal) and α-rhombohedral B (space group R-3m)."]}}, {"method": "RPBE", "program": "our DFT code", "values": {"formation energy": -0.445}, "vCPU_hours": 0.042, "longest_run": "Our DFT code, RPBE single point with band energies (7 atoms, 500 k-points, bands at 339 k-points): 5 s on 4 vCPUs (AMD EPYC)", "notes_on_the_results": {"notes": ["Its formation energy is from fcc Sr (space group Fm-3m, ferromagnetic in RPBE, unlike the real metal) and α-rhombohedral B (space group R-3m)."]}}], "GGAs with dispersion forces": [{"method": "BEEF-vdW", "program": "VASP 6.6.1", "values": {"formation energy": -0.466}}, {"method": "optB86b-vdW", "program": "VASP 6.6.1", "values": {"formation energy": -0.48}}, {"method": "optB88-vdW", "program": "VASP 6.6.1", "values": {"formation energy": -0.503}}, {"method": "PBE+D3", "program": "our DFT code", "values": {"formation energy": -0.469}, "vCPU_hours": 0.046, "longest_run": "Our DFT code, PBE+D3 single point with band energies (7 atoms, 686 k-points, bands at 340 k-points): 5 s on 4 vCPUs (AMD EPYC)"}, {"method": "rev-vdW-DF2", "program": "VASP 6.6.1", "values": {"formation energy": -0.471}}, {"method": "revPBE+D3", "program": "our DFT code", "values": {"formation energy": -0.467}, "vCPU_hours": 0.046, "longest_run": "Our DFT code, revPBE+D3 single point with band energies (7 atoms, 686 k-points, bands at 340 k-points): 5 s on 4 vCPUs (AMD EPYC)"}, {"method": "rVV10", "program": "VASP 6.6.1", "values": {"formation energy": -0.48}}, {"method": "vdW-DF-cx", "program": "VASP 6.6.1", "values": {"formation energy": -0.47}}, {"method": "vdW-DF2", "program": "VASP 6.6.1", "values": {"formation energy": -0.517}}, {"method": "vdW-DF3-opt2", "program": "VASP 6.6.1", "values": {"formation energy": -0.47}}], "meta-GGAs": [{"method": "LAK", "program": "VASP 6.6.1", "values": {"formation energy": -0.515}}, {"method": "MS2", "program": "VASP 6.6.1", "values": {"formation energy": -0.46}}, {"method": "revTPSS", "program": "VASP 6.6.1", "notes": ["In our tests this functional took one or more elements, which it isn't run on, to energies that seem too low by over 0.1 eV per atom. A compound could do the same."], "values": {"formation energy": -0.467}}, {"method": "r²SCAN", "program": "our DFT code", "values": {"formation energy": -0.527, "cohesive energy": 6.09}, "vCPU_hours": 0.061, "longest_run": "Our DFT code, r²SCAN single point (7 atoms, 256 k-points, spin-polarised, light settings): 12 s on 4 vCPUs (AMD EPYC 7R43)", "notes_on_the_results": {"notes": ["Its formation energy is from fcc Sr (space group Fm-3m, ferromagnetic in r²SCAN, unlike the real metal; the moments lower it by about 8 meV per atom) and α-rhombohedral B (space group R-3m)."]}}, {"method": "r²SCAN", "program": "VASP 6.6.1", "values": {"formation energy": -0.53, "cohesive energy": 6.07}, "notes_on_the_results": {"notes": ["Its formation energy is from fcc Sr (space group Fm-3m, ferromagnetic in r²SCAN, unlike the real metal; the moments lower it by about 8 meV per atom) and α-rhombohedral B (space group R-3m)."]}}, {"method": "r²SCAN", "program": "ABINIT 10.8.3", "values": {"formation energy": -0.528}, "notes_on_the_results": {"notes": ["Its formation energy is from fcc Sr (space group Fm-3m, ferromagnetic in r²SCAN, unlike the real metal; the moments lower it by about 8 meV per atom) and α-rhombohedral B (space group R-3m)."]}}, {"method": "r²SCAN+D3", "program": "our DFT code", "values": {"formation energy": -0.535}, "vCPU_hours": 0.049, "longest_run": "Our DFT code, r²SCAN+D3 single point with band energies (7 atoms, 500 k-points, bands at 340 k-points): 6 s on 4 vCPUs (AMD EPYC)", "notes_on_the_results": {"notes": ["Its formation energy is from fcc Sr (space group Fm-3m, ferromagnetic in r²SCAN+D3, unlike the real metal; the moments lower it by about 8 meV per atom) and α-rhombohedral B (space group R-3m)."]}}, {"method": "r²SCAN+D4", "program": "our DFT code", "values": {"formation energy": -0.525}, "vCPU_hours": 0.048, "longest_run": "Our DFT code, r²SCAN+D4 single point with band energies (7 atoms, 500 k-points, bands at 340 k-points): 6 s on 4 vCPUs (AMD EPYC)", "notes_on_the_results": {"notes": ["Its formation energy is from fcc Sr (space group Fm-3m, ferromagnetic in r²SCAN+D4, unlike the real metal; the moments lower it by about 8 meV per atom) and α-rhombohedral B (space group R-3m)."]}}, {"method": "r²SCAN+rVV10", "program": "our DFT code", "values": {"formation energy": -0.531, "cohesive energy": 6.21}, "vCPU_hours": 0.068, "longest_run": "Our DFT code, r²SCAN+rVV10 single point with band energies (7 atoms, 500 k-points, bands at 340 k-points): 6 s on 16 vCPUs (Intel Xeon)", "notes_on_the_results": {"notes": ["Its formation energy is from fcc Sr (space group Fm-3m, ferromagnetic in r²SCAN+rVV10, unlike the real metal; the moments lower it by about 8 meV per atom) and α-rhombohedral B (space group R-3m)."]}}, {"method": "r²SCAN-L", "program": "VASP 6.6.1", "notes": ["In our tests this functional took one or more elements, which it isn't run on, to energies that seem too low by over 0.1 eV per atom. A compound could do the same."], "values": {"formation energy": -0.507}}, {"method": "SCAN", "program": "VASP 6.6.1", "values": {"formation energy": -0.5}, "notes_on_the_results": {"notes": ["Its formation energy is from fcc Sr (space group Fm-3m, ferromagnetic in SCAN, unlike the real metal) and α-rhombohedral B (space group R-3m)."]}}], "hybrid functionals": [{"method": "B3LYP", "program": "our DFT code", "values": {"formation energy": -0.531}, "vCPU_hours": 0.12, "longest_run": "Our DFT code, r²SCAN single point (7 atoms, 256 k-points, spin-polarised, light settings): 12 s on 4 vCPUs (AMD EPYC 7R43)"}, {"method": "HSE06", "program": "our DFT code", "values": {"formation energy": -0.478}, "vCPU_hours": 0.21, "longest_run": "Our DFT code, HSE06 relaxation (7 atoms, 108 k-points, 4 steps): 18 s on 16 vCPUs (Intel Xeon)", "notes_on_the_results": {"notes": ["Its formation energy is from fcc Sr (space group Fm-3m, ferromagnetic in the lowest state that our search found in HSE06, unlike the real metal; the moments lower it by about 5 meV per atom) and α-rhombohedral B (space group R-3m)."]}}, {"method": "HSE06", "program": "VASP 6.6.1", "values": {"formation energy": -0.48}}, {"method": "HSE06+D3", "program": "our DFT code", "values": {"formation energy": -0.518}, "vCPU_hours": 0.25, "longest_run": "Our DFT code, HSE06 single point with band energies (7 atoms, 256 k-points, bands at 4 k-points): 12 s on 16 vCPUs (Intel Xeon)", "notes_on_the_results": {"notes": ["Its formation energy is from fcc Sr (space group Fm-3m, ferromagnetic in the lowest state that our search found in HSE06+D3, unlike the real metal; the moments lower it by about 5 meV per atom) and α-rhombohedral B (space group R-3m)."]}}, {"method": "HSEsol", "program": "our DFT code", "values": {"formation energy": -0.479}, "vCPU_hours": 0.35, "longest_run": "Our DFT code, HSEsol relaxation (7 atoms, 108 k-points, 5 steps): 28 s on 16 vCPUs (Intel Xeon)", "notes_on_the_results": {"notes": ["Its formation energy is from fcc Sr (space group Fm-3m, ferromagnetic in the lowest state that our search found in HSEsol, unlike the real metal) and α-rhombohedral B (space group R-3m)."]}}, {"method": "PBE0", "program": "our DFT code", "values": {"formation energy": -0.484}, "vCPU_hours": 0.21, "longest_run": "Our DFT code, PBE0 relaxation (7 atoms, 108 k-points, 4 steps): 18 s on 16 vCPUs (Intel Xeon)"}, {"method": "r²SCAN0", "program": "our DFT code", "values": {"formation energy": -0.532}, "vCPU_hours": 0.16, "longest_run": "Our DFT code, r²SCAN single point (7 atoms, 256 k-points, spin-polarised, light settings): 12 s on 4 vCPUs (AMD EPYC 7R43)", "notes_on_the_results": {"notes": ["Its formation energy is from fcc Sr (space group Fm-3m, ferromagnetic in the lowest state that our search found in r²SCAN0, unlike the real metal) and α-rhombohedral B (space group R-3m)."]}}, {"method": "r²SCANh", "program": "our DFT code", "values": {"formation energy": -0.529}, "vCPU_hours": 0.21, "longest_run": "Our DFT code, r²SCANh single point with band energies (7 atoms, 256 k-points, bands at 4 k-points): 14 s on 16 vCPUs (Intel Xeon)", "notes_on_the_results": {"notes": ["Its formation energy is from fcc Sr (space group Fm-3m, ferromagnetic in the lowest state that our search found in r²SCANh, unlike the real metal; the moments lower it by about 15 meV per atom) and α-rhombohedral B (space group R-3m)."]}}]}, "without_a_value": [{"methods": ["OFR2 in VASP"], "why": "Our set-up doesn't run it."}]}